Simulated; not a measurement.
{"formula": "Cu2CdSiSe4", "space_group": "Pmn2_1", "property": "point defect", "of": {"defect": "Cu vacancy"}, "method": {"name": "r²SCAN supercell at one k-point, searched from several starting structures in PBEsol, corrected for its size, and set against HSE06's band edges", "program": "VASP 6.6.1, with our DFT code for the band edges and the permittivity, and pydefect 0.10.1 for the correction", "known_error": "This sort of defect wasn't checked systematically, but donors' levels deeper than 0.1 eV were 0.4 eV from measured ones on average, and anion vacancies' 0.6 eV; formation energies were 0.5 eV off for Schottky and Frenkel pairs, nearly all in halides, and a like calculation of neutral oxygen vacancies was 0.8 eV off."}, "notes": ["Charges from +1 to −1 were calculated, in a supercell of 48 atoms whose images lie 9.5 Å apart. There, at one mean-value k-point, away from Γ, VASP relaxed six defect structures with PBEsol, and then, with r²SCAN, the best at each charge that the defect held. A relaxation stops, often at its first step in the second functional, once it is predicted to gain under 4 meV more in the first or 8 meV in the second, and that gain is counted. One that runs out of steps may have up to 50 meV left. The size correction (after Kumagai and Oba) uses a static permittivity of 10.0 to 11.0 by axis.", "The remaining notes are on the crystal's structure and ground state.", "r²SCAN puts Cu's and Ag's filled d levels too high, so such a compound's gap is typically 0.6 to 1.1 eV too narrow, and can close."], "structure": {"cell": {"a": 8.016, "b": 6.809, "c": 6.569}, "sites": [["Cu", "4b", 0.2521, 0.1755, 0], ["Cd", "2a", 0, 0.6514, 0.0052], ["Si", "2a", 0, 0.3218, 0.5073], ["Se", "2a", 0, 0.2924, 0.1576], ["Se", "2a", 0, 0.6474, 0.6003], ["Se", "4b", 0.2277, 0.1572, 0.635]], "relaxed_in": "r²SCAN", "starting_structure": "a calculated one from the Materials Project"}, "values": {"host_band_gap_eV": 1.57, "stable_charges": [0, -1], "transition_levels": [{"charges": "0/-1", "above_valence_band_eV": 0.07, "below_conduction_band_eV": 1.5, "kind": "shallow acceptor"}], "formation_energy_with_fermi_level_at_valence_band_top_eV": {"0": 0.72, "-1": 0.79}, "formation_energy_with_fermi_level_in_mid_gap_eV": 0.01, "growth_for_these_energies": {"favours_the_defect": "most", "chemical_potentials_from_elements_at_0_K_eV": {"Cu": -0.07}, "in_equilibrium_with": ["solid SiSe₂ from the Materials Project", "solid Cd₄SiSe₆ from the Materials Project", "solid Cu₃SiSe₄ from OQMD"]}, "opposite_growth": {"chemical_potentials_from_elements_at_0_K_eV": {"Cu": 0.0}, "in_equilibrium_with": ["elemental Cu"], "adds_to_formation_energy_eV": 0.07}}, "ground_state": {"method": "r²SCAN", "program": "our DFT code", "energy_above_hull_meV_per_atom": 0, "magnetic_order": "none"}, "notes_on_the_results": {"notes": ["Aligned by the mean electrostatic potential, HSE06's valence-band top lies 0.62 eV below r²SCAN's, and its conduction-band bottom 0.15 eV above r²SCAN's, whose gap is 0.80 eV with the supercell's settings. Unless it is said below, a deep level stays put while those edges move, so its depth changes by that edge's shift.", "The level (0/−1) is shallow: no deeper state of its hole was found by a search that began in PBEsol, and a hydrogen-like model with a calculated band mass of 0.56 free-electron masses binds it by roughly 0.068 eV.", "At a charge of −1, its 4 nearest Se (at first 2.41 to 2.44 Å away) move about 0.1 Å inwards.", "With the Fermi level less than 0.78 eV below the conduction-band bottom its energy is below zero, so it would form until it had pushed the Fermi level back."]}, "run_times": {"this_property": ["Our DFT code, r²SCAN single point (16 atoms, 36 k-points): 22 s on 4 vCPUs (AMD EPYC).", "Our DFT code, HSE06 single point with band energies (16 atoms, 54 k-points, bands at 1 k-point): 3.5 min on 16 vCPUs (AMD EPYC).", "Our DFT code, r²SCAN single point with band energies (16 atoms, 54 k-points, bands at 4 k-points): 33 s on 4 vCPUs (AMD EPYC).", "Our DFT code, r²SCAN DFPT Γ-point phonons, permittivity and Born charges with their ground state (16 atoms, 120 k-points, further k-points of its own for the field's response): 5.0 min on 16 vCPUs (AMD EPYC).", "pydefect, finite-size charge corrections, 5 runs: 2 s each on 4 vCPUs (AMD EPYC), summing to 10 s.", "Its runs, timed or not, include those on the perfect crystal, and any on an element, but not those behind its hull of competing phases."]}}